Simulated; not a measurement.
{"formula": "HgMnGa4Se8", "space_group": "C2", "property": "band gap", "method": {"name": "HSE06, without phonons or spin–orbit coupling, but for the values that name the coupling", "program": "dft", "known_error": "In our tests on eight chalcogenides of divalent manganese, HSE06 missed the measured gap by 0.3 eV on average, and was about 1 eV too narrow in the one oxide."}, "notes": ["Whether the gap is direct is judged in the zone of the magnetic cell, which is twice as large as the crystal's primitive cell and folds its bands.", "That is with the moments along c, and is only an estimate, since a magnet's band edges may be other states in the two methods.", "The remaining notes are on the crystal's structure and ground state.", "r²SCAN+rVV10 can choose the wrong magnetic order, or give one to a crystal that really has none."], "caution": "The crystal's structure or ground state is in some doubt; see the notes after the results.", "values": {"band_gap_eV": 2.16, "gap_type": "direct", "least_direct_gap_eV": 2.16, "band_gap_with_spin_orbit_eV": 2.06}, "structure": {"cell": {"a": 8.067, "b": 10.791, "c": 8.066, "beta": 90}, "sites": [["Hg", "2a", 0, 0, 0], ["Mn", "2b", 0, 0.4985, 0.5], ["Ga", "2a", 0, 0.497, 0], ["Ga", "2b", 0, 0.0012, 0.5], ["Ga", "4c", 0.2502, 0.7491, 0.2505], ["Se", "4c", 0.0056, 0.6317, 0.7598], ["Se", "4c", 0.0121, 0.1412, 0.2682], ["Se", "4c", 0.2334, 0.357, 0.0115], ["Se", "4c", 0.2389, 0.8667, 0.506]], "relaxed_in": "r²SCAN+rVV10", "starting_structure": "a guess, made by putting other elements into another crystal's structure, and relaxing or resizing it with learned potentials"}, "ground_state": {"method": "r²SCAN+rVV10", "program": "dft", "energy_above_hull_meV_per_atom": 0, "band_gap_eV": 1.63, "band_gap_with_spin_orbit_eV": 1.53, "magnetic_order": "antiferromagnetic"}, "notes_on_the_results": {"notes": ["The gap with spin–orbit coupling is HSE06's, less the 0.10 eV that the coupling takes from the gap in r²SCAN+rVV10 on this structure.", "The remaining notes are on the crystal's structure and ground state.", "The ground state's band edges weren't searched for again with spin–orbit coupling, so its gap with that may be too wide."]}, "run_times": {"this_property": ["HSE06 single point with band energies (28 atoms, 12 k-points, bands at 7 k-points, spin-polarised): 2.6 min on 32 vCPUs (Intel Xeon)."]}}